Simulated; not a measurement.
{"step": "Ni(CH2CHCH2)(Cp)* → Ni(Cp)* + CH2CHCH2*", "covered_by": "H*, 8 in the cell, or 7.6 a nm²", "abbreviations": {"Cp": "cyclopentadienyl, C5H5"}, "face": "δ-Ni₂Si(100)", "about": "Part of a network of reactions for the thermal atomic layer deposition of Ni2Si on itself. The slab was cut from the crystal at rev-vdW-DF2's lattice (a = 5.016, b = 3.715, c = 7.040 Å), and is 6.9 Å thick, with its lowest 44% of atoms held and Ni outermost. In rev-vdW-DF2 it had the lowest surface energy, by only 1 to 3%, of 57 endings of 9 low-index faces that aren't polar, each in its smallest cell, at chemical potentials midway between those of the film's equilibria with its two neighbouring solids. In rev-vdW-DF2's tests of this slab with Cl, CO and an adatom, a finer k-mesh than the energies' moved an energy of adsorption by up to 0.007 eV (0.5%), a wider cell (where the site was the same) by 0.009 eV (0.7%), and more held layers by 0.07 eV (5.0%), where the percentages are of those energies' mean size. The film is taken to be this form of the crystal, though it may grow in another, or be amorphous.", "method": "Plane-wave PAW DFT in our DFT code. rev-vdW-DF2 made the structures and vibrations, from starts that learned potentials proposed, and r²SCAN+rVV10, optB88-vdW and RPBE are single points on those structures. optB88-vdW is close kin to rev-vdW-DF2, so their agreement shows little. RPBE has no dispersion, so it binds large fragments too weakly, to the slab and to each other. A star marks what is adsorbed. Energies are electronic, with no zero-point energy unless they say so. PET-MAD ran with D3 dispersion. The slab is Ni48Si24, with its lowest 32 atoms held, in a cell of 1.05 nm² by 22.5 Å, with a dipole correction. Its k-mesh is 2×2 shifted for structures and 3×3 for energies, which are extrapolated from a Gaussian smearing of 0.2 eV. Each energy had a search for lower electronic states. rev-vdW-DF2's also tested for a magnet, and the other methods have spin only where it found one. In a bond or a structure the slab's atoms are marked (s) and the layer's (l), and z is from the slab's highest atom under the layer alone. Atoms count as bonded within 1.22 times the sum of their covalent radii plus 0.1 Å, and hollows of different stacking aren't told apart. Wavenumbers are with the slab held still, so by the reduced mass the stretch of a bond to one of its atoms is too low, by up to about half where that atom is much the lighter. The layer is held still too, so the stretch of a heavy atom's bond to one of its light atoms can be several times too low. The layer's copies are spectators, and whatever the equation names is added to them. Every structure has that same count, which stay whole on the slab but are arranged anew, and its energy is taken against the layer alone, as its own search arranged it, which needn't be the lowest way. What is added can squeeze the spectators into the rest of a small cell, which can cost more than on a wide face at this coverage. Only a metal atom that is added, bare or in a complex, may bond to spectators, and not if one of its ligands is their like. Any other bond to one counts as another species, and so as another step. Whether such a layer would form, or last at a process's temperature, isn't tested here. Each reactant and product is at its lowest found, in a cell of its own with the whole layer. But Ni(CH2CHCH2)(Cp)* was sought by landing the free molecule, so a lower form may lie behind a barrier. A path may pass through such a form, and the values still count from the given one.", "the_layer_alone_in_rev-vdW-DF2": {"copies_by_their_bonds": {"H to 2 Ni": 4, "H to 1 Ni and 1 Si": 4}}, "search": "The learned potential PET-MAD began 32 scans, tried tops in 128 further arrangements of the spectators, and refined the lowest. DFT tried 4 of its lowest paths, and a lower one may exist. Moves between sites, of the spectators too, are taken to be faster than the step.", "known_errors": ["Against 15 barriers of small molecules on Ru, Rh, Ir and NiAl, derived from measurements (three are those of functionals that match molecular beams, one of them RPBE), the mean absolute error was 0.41 eV (46% of the mean size) in rev-vdW-DF2, 0.50 (55%) in r²SCAN+rVV10, 0.35 (39%) in optB88-vdW and 0.16 (18%) in RPBE. On average rev-vdW-DF2 put the 7 from the gas 0.56 eV (77%) too low, the 5 splittings on the surface 0.29 eV (31%) too low and the 3 recombinations 0.28 eV (22%) too high. In rev-vdW-DF2, 29 differences between them of over 0.2 eV (0.87 on average) were 58% off, and 86% had the right sign. So rev-vdW-DF2 missed our pass mark (0.2 eV and 25%, with differences under 50% off and 85% right in sign). RPBE met it. Trends between faces are barely tested. No measured case had a halogen, a precursor or a large ligand, or was on Mo or a silicide.", "In all 26 whole reactions that were checked against tabulated enthalpies (of metal halides, carbonyls and RuO₄), all four methods put the way from the gaseous precursor to the film too far uphill, by a mean 1.6 to 1.9 eV a molecule (47% to 57% of the mean size). Their spread doesn't show this error, and how it's shared among the steps is unknown.", "That check is of clean faces. Among spectators only two values were checked, water's binding among O on Ru and CO's barrier to burning among O on Rh (with 0.44 of a layer, against the measured 0.5), and the mean absolute error was 0.18 eV (20% of the mean size) in rev-vdW-DF2, 0.33 (37%) in r²SCAN+rVV10, 0.18 (21%) in optB88-vdW and 0.27 (30%) in RPBE. These are too few for a pass.", "A lower arrangement may exist. A fragment that is no step's reactant has seldom had such a start.", "Of 161 random states and tops on covered faces, a search twice as long from another seed found one lower by over 0.1 eV for 29 (18%), by 1.12 eV at most, and only a higher one for 25. It found one for 1 of the 2 that had none.", "In 14 random cases with no spin in the narrower cells, VASP's r²SCAN+rVV10 gave the saddles' heights over their two ends within 0.008 eV of this program's on average (1.0% of their mean size), and 0.04 eV at worst."], "outcome": "On the lowest proposed path DFT couldn't converge this step's saddle, so the barrier is only an estimate, which may be too high or too low. The top is no stationary point: DFT relaxed it with its reacting coordinates held where PET-MAD's path was highest, and with springs on any other bond within the adsorbate that was about to part. ", "top_above_the_reactants_eV": {"clean": {"rev-vdW-DF2": 0.18, "r²SCAN+rVV10": 0.22, "optB88-vdW": 0.14, "RPBE": 0.14}}, "top_above_the_free_molecule_eV": {"clean": {"rev-vdW-DF2": -3.07, "r²SCAN+rVV10": -3.35, "optB88-vdW": -2.96, "RPBE": -1.15}}, "entrance": "PET-MAD pressed the molecule through the layer onto the slab and lifted it off in several ways, and DFT relaxed only the highest point of the lowest one or two, with the height of its centre held and springs that keep its bonds from stretching far, which can raise it. A point whose layer then moved by over 0.8 Å is passed over, so the easiest way in may be lower. It lay 3.0 Å from the slab, and at -0.41 eV against the free molecule in rev-vdW-DF2. So no clear barrier over the gas was seen, but the potential may hide one further in.", "in_rev-vdW-DF2": {"apart": {"Ni(CH2CHCH2)(Cp)*": "Ni to 4 Ni and 2 Si; C to 2 Ni; C to 1 Ni (×5)"}, "at_the_top": {"bonds_to_the_slab_Å": {"Ni1–Si(s)": [2.24, 2.35], "Ni1–Ni(s)": [2.51, 2.63, 2.63, 2.69], "C2–Ni(s)": [2.04, 2.25], "H3–Ni(s)": [1.78], "C16–Ni(s)": [2.11], "C18–Ni(s)": [2.15]}, "own_bonds_Å": {"C2–H3": 1.15, "C2–C5": 1.47, "C5–C7": 1.35, "C10–C12": 1.39, "Ni1–C14": 2.05, "C12–C14": 1.44, "C14–C16": 1.47, "C10–C18": 1.44, "C16–C18": 1.42}, "bader_charge_e": -0.46, "bader_charges_e": {"Ni1": 0.05, "C2": -0.21, "C5": -0.04, "C7": -0.05, "C10": -0.04, "C12": -0.06, "C14": -0.15, "C16": -0.12, "C18": -0.12}, "work_function_eV": {"the_layer_alone": 5.42, "with_it": 4.62}, "wavenumbers_cm-1": "41i 68 71 96 116 134 141 164 178 186 205 238 276 303 377 443 568 577 643 662 670 737 745 792 810 832 867 874 928 948 970 977 1017 1031 1041 1087 1107 1215 1224 1267 1279 1341 1370 1380 1396 1428 1575 2458 2991 3032 3048 3055 3090 3104 3119 3141 3150", "to_the_nearest_spectators_Å": ["H17–H(l) 2.49", "H3–H(l) 2.66", "C10–H(l) 2.80"]}}, "notes": ["Ni(CH2CHCH2)(Cp)* is bound differently on the clean face (Ni to 3 Ni and 2 Si; C to 2 Ni; C to 1 Ni (×5)), so the two faces' values are of unlike states.", "On the clean face, the saddle's mode hardly changes the reacting Ni–C distance, so it's mainly another motion, such as a turn, a slide or an approach to the slab.", "In RPBE the reactant lies above the free molecule at this structure, so barriers and rates from that state mean little there."], "doubts": ["Some of these results are doubtful; see the notes after them."], "notes_on_the_results": {"doubts": ["Ni(CH2CHCH2)(Cp)* has a ring that lies on the surface, and holds its Ni by only one carbon, so it's well on the way to splitting.", "Ni(CH2CHCH2)(Cp)* on the clean face has a ring that lies on the slab, and holds its Ni by only one carbon, so it's well on the way to splitting."]}, "run_times": ["a search for a fragment's layers with the learned potential PET-MAD (97 atoms): 1,831 s on 16 vCPUs (AMD EPYC).", "anneals by molecular dynamics, and relaxations with a learned potential, and not DFT (80 atoms): 147 s on one shared H100.", "relaxations with a learned potential, and not DFT (80 atoms): 1 s on one shared H100.", "rev-vdW-DF2 relaxation of a slab in our DFT code, 5 runs (80 atoms): 53 to 193 s each on 16 vCPUs (AMD EPYC, Intel Xeon).", "rev-vdW-DF2 single point on a slab in our DFT code, with a search for lower electronic states, 3 runs (80 to 99 atoms): 20 to 348 s each on 16 vCPUs (AMD EPYC).", "a search for a fragment's poses with the learned potential PET-MAD (91 atoms): 1,487 s on 16 vCPUs (AMD EPYC).", "a search for a step's saddles with the learned potential PET-MAD, 2 runs (91 to 99 atoms): 1,648 to 1,956 s each on 16 vCPUs (AMD EPYC, Intel Xeon).", "a search for a fragment's poses among spectators with the learned potential PET-MAD (99 atoms): 1,160 s on 16 vCPUs (AMD EPYC).", "rev-vdW-DF2 search for a saddle and its ends in our DFT code, with the learned potential PET-MAD choosing the steps (99 atoms): 3,973 s on 16 vCPUs (Intel Xeon).", "r²SCAN+rVV10 single point on a slab in our DFT code, with a search for lower electronic states, 2 runs (80 to 99 atoms): 140 to 158 s each on 16 vCPUs (AMD EPYC).", "optB88-vdW single point on a slab in our DFT code, with a search for lower electronic states, 2 runs (80 to 99 atoms): 33 to 173 s each on 16 vCPUs (AMD EPYC, Intel Xeon).", "RPBE single point on a slab in our DFT code, with a search for lower electronic states, 2 runs (80 to 99 atoms): 46 to 92 s each on 16 vCPUs (AMD EPYC, Intel Xeon).", "rev-vdW-DF2 force constants of an adsorbate by finite differences in our DFT code, 4 runs (99 atoms): 432 to 788 s each on 16 vCPUs (AMD EPYC, Intel Xeon)."]}